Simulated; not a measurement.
{"title": "Diffusion of Fe through ZrSi₂, by Zr vacancies", "series": ["Fe in silicides, on a metal's site", "Guests in ZrSi₂, on the Zr site"], "method": "Plane-wave PAW DFT in our DFT code, in a neutral periodic cell of the ideal crystal, of fixed size, at 0 K, with no zero-point energy or spin–orbit coupling. The learned potential PET-MAD-S 1.6 proposed starting structures, and gives none of the values. r²SCAN relaxed them with quicker settings: a 2×2×2 k-mesh, a smearing of 0.2 eV, coarser grids, larger cores for a host's late metals, and plane waves that fade out around 390 eV. r²SCAN's energies are single points at those structures, on a 5×5×5 mesh (interpolated from a coarser one) with that cutoff at 510 eV and a search for lower electronic and magnetic states, and are extrapolated from a smearing of 0.1 eV to none. PBEsol, RPBE and optB86b-vdW gave single points on the coarse mesh, with spin only where r²SCAN has moments and with those structures stretched to each one's own lattice, and take r²SCAN's correction for the mesh.", "search": "The potential found 52 forms and tried 229 paths between them. r²SCAN then made 42 relaxations, screened the saddles that could matter by single points, and made 37 climbing-image elastic bands, from bent starts. No saddle's vibrations were calculated. The search allows one vacancy, within 6.6 Å of the guest, and at most one host atom on a wrong site, so it leaves out clusters of vacancies. This is diffusion through the perfect lattice, while in a real film grain boundaries are often much faster.", "definitions": "The migration barrier is the highest saddle of the lowest path found on which the guest can travel without end, over the defect's lowest form. The pair has to travel as a whole, so the vacancy must also get round the guest, or leave it and come back. A binding energy is positive where the two attract. The activation energies are the highest saddle over the lone guest on its site, with and without the cost of making the vacancy, and hold at low temperature while few guests are paired. But where a vacancy costs less than the binding energy, most guests on these sites are paired in equilibrium, so the one with equilibrium vacancies counts from the pair, and equals the migration barrier. Clusters aren't allowed for. A guest that prefers another sort of site has to pay that difference too. A removed host atom goes to a reservoir at either of two limits. Each is where the host meets that pure element (hexagonal close-packed Zr; diamond-cubic Si) or, if that comes first, where the other element's vacancies cost nothing. Each method has its own limits, which are named as in r²SCAN. These are outer bounds, which ignore antisites, the host's other compounds and any that the guest would form. A relaxation volume is by how much the defect would swell the crystal at a fixed shape (which the bulk modulus also assumes), and directions are on the conventional cell's three axes.", "known_errors": "Against measurements, the main method's activation energies with equilibrium vacancies, taken at a pure element's chemical potential or midway between the two and not at these records' narrower limits, were 51% off on average (2.25 eV, and at worst 101% too high, for Mo in MoSi₂) for 10 cases in TiC, ZrC, NbC, NiAl, MoSi₂, TiSi₂, CoSi₂ and TiN, and 9 were too high. That misses our mark for the values. The other functionals erred alike. The cell's size and the search's limits explain a part. The rest, which wasn't tested, is probably that real samples are off stoichiometry, and diffuse by clusters of defects or along boundaries. So diffusion in a real film may be many decades faster. The barrier wasn't checked apart from the other terms. In tests, a final mesh 1.6 times as dense moved 9 barriers by 0.01 eV on average (0.4% of their size, and 0.03 eV at most), and 21 vacancies' formation energies by 0.03 eV on average (1.4% of their size, and 0.13 eV at most). Cells of twice the size moved 14 barriers by 0.09 eV on average (3.0% of their size, and 0.39 eV at most), and 12 vacancies' formation energies by 0.07 eV on average (2.3% of their size, and 0.29 eV at most). VASP in our DFT code's place moved 7 barriers by 0.01 eV on average (0.3% of their size, and 0.02 eV at most), and 4 vacancies' formation energies by 0.01 eV on average (0.3% of their size, and 0.02 eV at most). The search can miss a lower path or form. Of 53 routes that a test searched again, twice as hard and with other potentials, 4 ended with a saddle or a resting form over 0.1 eV lower, and 2 with one that much higher, by up to 23% of the barrier. Binding energies are less sure in proportion. The denser mesh moved 7 of them by 0.03 eV on average (9% of their size, and 0.06 eV at most), and the larger cells moved 10 by 0.04 eV (10%, and 0.14 eV at most).", "doubts": ["Some of these results are doubtful; see the notes after them."], "host": {"name": "ZrSi₂", "structure": "ZrSi₂ type (C49)", "space_group": "Cmcm (63)", "r²SCAN lattice constants, Å": [3.688, 14.868, 3.666], "r²SCAN bulk modulus, GPa": 133, "supercell": "120 sites, at least 13.93 Å from their images", "formation energy, eV per atom": {"r²SCAN": -0.66, "PBEsol": -0.76, "RPBE": -0.63, "optB86b-vdW": -0.67}, "r²SCAN mean Bader charges, e": {"Zr": 1.44, "Si": -0.72}, "r²SCAN chemical potentials, in eV from the pure elements'": {"Zr-rich (where Si vacancies cost nothing)": {"Zr": -0.4, "Si": -0.79}, "Si-rich": {"Zr": -1.99, "Si": 0.0}}}, "values": {"migration barrier, eV": {"r²SCAN": 3.37, "PBEsol": 3.69, "RPBE": 3.32, "optB86b-vdW": 3.45}, "vacancy's formation energy, eV": {"against pure Zr": {"r²SCAN": 3.59, "PBEsol": 3.58, "RPBE": 3.28, "optB86b-vdW": 3.44}, "Zr-rich (where Si vacancies cost nothing)": {"r²SCAN": 3.19, "PBEsol": 3.58, "RPBE": 3.05, "optB86b-vdW": 3.44}, "Si-rich": {"r²SCAN": 1.61, "PBEsol": 1.3, "RPBE": 1.39, "optB86b-vdW": 1.43}}, "activation energy with equilibrium vacancies, eV": {"Zr-rich (where Si vacancies cost nothing)": {"r²SCAN": 6.2, "PBEsol": 6.54, "RPBE": 5.8, "optB86b-vdW": 6.24}, "Si-rich": {"PBEsol": 4.26, "RPBE": 4.14, "optB86b-vdW": 4.23}}, "r²SCAN binding energy of a pair 6.34 Å apart, partly with the quicker settings, eV": -0.3, "the path's highest hop that moves the guest": {"in which": "the guest moves 2.46 Å", "its top over the lowest pair, eV": {"r²SCAN": 1.99, "PBEsol": 2.63, "RPBE": 2.18, "optB86b-vdW": 2.42}}, "directions": "That barrier is for travel along [1 0 0] or any equivalent. A vacancy that goes further than 6.6 Å from the guest wasn't tried, and might open more directions at that barrier.", "migration barrier within the (0 1 0) plane or any equivalent (an upper bound), eV": {"r²SCAN": 3.49, "PBEsol": 3.83, "RPBE": 3.41, "optB86b-vdW": 3.56}, "migration barrier in all three dimensions (an upper bound), eV": {"r²SCAN": 5.13, "PBEsol": 5.21, "RPBE": 4.81, "optB86b-vdW": 5.01}}, "rates": {"about": "Each is log₁₀ of a rate in s⁻¹, as ν exp(−E/kT) with that functional's energy. ν is 5.5 THz, the frequency in a sine-shaped well of the limiting hop's r²SCAN height, length and mass. That leaves out the entropy and the number of equivalent hops, which can add two or more decades, and an error of 0.1 eV is 0.75 decades at 400 °C.", "one pair's passages over the highest saddle": {"100 °C": {"r²SCAN": -32.7, "PBEsol": -37.1, "RPBE": -32.1, "optB86b-vdW": -33.9}, "400 °C": {"r²SCAN": -12.5, "PBEsol": -14.9, "RPBE": -12.1, "optB86b-vdW": -13.1}, "800 °C": {"r²SCAN": -3.1, "PBEsol": -4.6, "RPBE": -2.9, "optB86b-vdW": -3.5}}}, "the lowest form, in r²SCAN": {"form": "The guest lies off the sites, 1.96 Å from the nearest. Empty sites: Zr (3.0 Å from the guest), Zr (4.7 Å from the guest).", "guest's nearest atoms' distances, Å": {"Si": [2.19, 2.19, 2.19, 2.19, 2.24]}, "guest's Bader charge, e": -1.01, "guest's Bader volume, Å³": 13.8, "guest's moment, μB": 0.0, "relaxation volume, Å³": -7.3, "atoms around the guest (x y z from it, Å)": "Si -2.04 0.80 -0.01; Si 2.09 0.65 0.08; Si 0.03 0.78 -2.05; Si 0.18 -2.19 0.09; Si 0.08 0.91 2.05; Zr 0.04 2.87 -0.04; Zr -1.80 -1.36 1.85; Zr -1.81 -1.40 -1.85; Zr 1.88 -1.38 -1.88"}, "the highest saddle, in r²SCAN": {"on a hop in which": "an atom of Zr moves 2.18 Å and an atom of Si moves 1.58 Å", "guest's nearest atoms' distances, Å": {"Si": [2.19, 2.21, 2.22, 2.24, 2.25], "Zr": [2.53]}, "guest's Bader charge, e": -1.01, "guest's Bader volume, Å³": 13.4, "guest's moment, μB": 0.0, "relaxation volume, Å³": 1.9, "atoms around the guest (x y z from it, Å)": "Si 0.03 2.19 0.03; Si 0.01 -0.72 2.09; Si -2.03 -0.90 -0.01; Si 2.09 0.18 0.79; Si -0.08 -0.79 -2.10; Zr 1.15 -2.25 -0.14; Zr 1.80 1.27 -1.89; Zr -1.89 1.32 -1.86; Zr -1.90 1.32 1.85"}, "path": {"about": "Energies here are r²SCAN's with the quicker settings, over form A, which is the lowest with the final ones. These hops can be repeated without end, and each round advances the guest by 1.84 Å along [1 0 0] on average.", "forms": {"A": {"energy, eV": 0.0, "form": "The guest lies off the sites, 1.96 Å from the nearest. Empty sites: Zr (3.0 Å from the guest), Zr (4.7 Å from the guest)."}, "B": {"energy, eV": 0.54, "form": "The guest is on a site of Zr, 0.5 Å from its centre. Empty site: Zr (4.5 Å from the guest)."}, "C": {"energy, eV": 0.14, "form": "The guest lies off the sites, 1.95 Å from the nearest. Empty sites: Zr (3.0 Å from the guest), Zr (4.7 Å from the guest)."}, "D": {"energy, eV": 2.87, "form": "The guest lies off the sites, 1.93 Å from the nearest. Empty or shared sites: Si (1.9 Å from the guest), Zr (2.9 Å from the guest), Zr (2.9 Å from the guest), Zr (4.6 Å from the guest). An atom of Si lies off the sites, 2.25 Å from the guest. An atom of Zr (2.7 Å from the guest) lies off the sites, 2.55 Å from an atom of Si."}, "E": {"energy, eV": 0.06, "form": "The guest lies off the sites, 1.97 Å from the nearest. Empty sites: Zr (2.9 Å from the guest), Zr (3.0 Å from the guest)."}}, "hops": [{"from": "A", "to": "B", "in which": "the guest moves 2.85 Å", "top, eV": 1.64}, {"from": "B", "to": "C", "in which": "the guest moves 2.71 Å", "top, eV": 1.73}, {"from": "C", "to": "D", "in which": "an atom of Zr moves 2.18 Å and an atom of Si moves 1.58 Å", "top, eV": 3.35}, {"from": "D", "to": "E", "in which": "an atom of Zr moves 2.1 Å and an atom of Si moves 1.42 Å", "top, eV": 3.14}, {"from": "E", "to": "B", "in which": "the guest moves 2.46 Å", "top, eV": 1.99}, {"from": "B", "to": "A", "in which": "the guest moves 2.85 Å", "top, eV": 1.64}]}, "notes_on_the_results": {"doubts": ["In r²SCAN the guest and a vacancy on the Zr sites still repel by 0.30 eV when 6.34 Å apart. If that comes from the cell's size, that site's solution, binding and activation energies are off by up to as much."]}, "run_times": ["r²SCAN relaxation of the perfect supercell, in our DFT code (120 atoms): 83 s on 16 vCPUs (AMD EPYC).", "r²SCAN single points at the full cutoff, on the fine mesh with a search for lower electronic states, and on the coarse mesh, in our DFT code, 12 runs (119 to 120 atoms): 28 to 42 s each on one H100.", "single points in PBEsol, RPBE, optB86b-vdW, in our DFT code, 4 runs (119 to 120 atoms): 10 to 90 s each on one H100.", "relaxations of a reference crystal or molecule in each functional, in our DFT code, 8 runs (2 to 8 atoms): 6 to 105 s each on 8 vCPUs (AMD EPYC, AMD EPYC 9755).", "a search for forms and paths with the learned potential PET-MAD-S 1.6, which only proposes structures (119 atoms): 3,059 s on 8 vCPUs (Intel Xeon).", "a stretch of the search for the lowest path, which is many r²SCAN relaxations and elastic bands, in our DFT code (119 atoms): 2,665 s on one H100.", "a search for single sites' forms with the learned potential PET-MAD-S 1.6, which only proposes structures, 2 runs (119 to 120 atoms): 155 to 249 s each on 4 vCPUs (AMD EPYC, Intel Xeon).", "r²SCAN relaxations of one site, in our DFT code, 2 runs (119 to 120 atoms): 412 to 490 s each on 8 vCPUs (AMD EPYC, Intel Xeon 6975P-C)."]}